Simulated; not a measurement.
{"formula": "C6H4N10S2Zn", "space_group": "C2/c", "property": "orbital make-up of the electronic states", "method": {"name": "r²SCAN+rVV10, with Löwdin's projections of the states", "program": "our DFT code", "known_error": "In our tests on 61 crystals, our DFT code and VASP agreed within 0.05 eV on a centre and 1 point on a share nine times in ten, but another choice of orbitals often changes a share by 10 to 60% of itself, and typically moves a centre by 0.1 eV, or by 0.3 for an early metal's d and 0.7 for a metal's p."}, "notes": ["Our DFT code projects the states on free atoms' orbitals, made orthogonal by Löwdin's method, and our own script averages over energy, so counts and shares are approximate.", "A shell's centre is the mean energy of the middle 80% of its filled states, over all its element's atoms, and its marks are the means around their 10% and 90% points. Its count includes its share of the bonds, so a formally empty shell has one too.", "In our tests against measurement (in arXiv:1505.05245 and arXiv:2007.11150), r²SCAN put the d states of Zn and Cd 1.6 to 3.2 eV too high.", "Energies are from the valence-band top, and states are counted down to −12 eV, or −17 for Zn 3d. A shell may have gaps between its marks, so its centre is a mean and needn't be a level. Weight in a distant band can pull a mark far out, and the centre too.", "The shares of the highest filled and the lowest empty state are means over any states that are degenerate with them. Those within 0.3 eV can differ, since a flatter band nearby can outweigh that state.", "The rest of the states lies in shells that aren't named, such as most elements' outer s, or in no orbital, as between the atoms. Most metals' empty p shells aren't projected on, so their neighbours' counts and shares take in part of that weight.", "The remaining notes are on the crystal's structure and ground state.", "The gap in r²SCAN+rVV10 is typically 20 to 30% too narrow, by our tests."], "caution": "Some of these results are doubtful; see the notes after them.", "values": {"filled_shells": {"Zn 3d": {"electrons_per_atom": 9.9, "centre_eV": -5.5, "lower_mark_eV": -7.2, "upper_mark_eV": -3.3}, "C 2p": {"electrons_per_atom": 2.3, "centre_eV": -5.33, "lower_mark_eV": -9.8, "upper_mark_eV": -2.2}, "N 2p": {"electrons_per_atom": 3.2, "centre_eV": -4.92, "lower_mark_eV": -9.5, "upper_mark_eV": -1.5}, "H 1s": {"electrons_per_atom": 0.7, "centre_eV": -7.79, "lower_mark_eV": -10.9, "upper_mark_eV": -5.9}, "S 3p": {"electrons_per_atom": 4.3, "centre_eV": -1.63, "lower_mark_eV": -5.4, "upper_mark_eV": -0.1}}, "shares_within_0.3_eV_of_the_valence_band_top_percent": {"S 3p": 69, "N 2p": 27, "C 2p": 2, "Zn 3d": 1, "the rest": 2}, "shares_within_0.3_eV_of_the_conduction_band_bottom_percent": {"N 2p": 73, "C 2p": 23, "S 3p": 1, "the rest": 2}, "shares_of_the_highest_filled_state_percent": {"S 3p": 74, "N 2p": 22, "C 2p": 1, "Zn 3d": 1, "the rest": 1}, "shares_of_the_lowest_empty_state_percent": {"N 2p": 72, "C 2p": 25, "S 3p": 1, "the rest": 3}}, "structure": {"cell": {"a": 11.827, "b": 5.728, "c": 17.767, "beta": 106.96}, "sites": [["Zn", "4e", 0, 0.2337, 0.25], ["C", "8f", 0.0428, 0.0763, 0.6201], ["C", "8f", 0.1518, 0.5098, 0.8852], ["C", "8f", 0.2268, 0.2239, 0.8329], ["N", "8f", 0.0213, 0.0634, 0.1627], ["N", "8f", 0.126, 0.4579, 0.3094], ["N", "8f", 0.1735, 0.3625, 0.7758], ["N", "8f", 0.2158, 0.3089, 0.9027], ["N", "8f", 0.2403, 0.3061, 0.0274], ["H", "8f", 0.1265, 0.3807, 0.4269], ["H", "8f", 0.2255, 0.4346, 0.1711], ["S", "8f", 0.0701, 0.2688, 0.5619]], "relaxed_in": "r²SCAN+rVV10", "starting_structure": "a measured one from the Crystallography Open Database"}, "ground_state": {"method": "r²SCAN+rVV10", "program": "our DFT code", "energy_above_hull_meV_per_atom": 388, "magnetic_order": "none"}, "notes_on_the_results": {"notes": ["What a shell has below the lowest energy that is counted, as in the 2s bands of N, O and F, is left out, so its count can be short. That limit may run through a band here, so the marks and centres of H 1s may depend on it."]}, "run_times": {"this_property": ["Our DFT code, r²SCAN+rVV10 single point with density of states (46 atoms, 5×5×5 k-mesh, 11×11×11 k-mesh for the density of states): 13 min on 16 vCPUs (Intel Xeon)."]}}